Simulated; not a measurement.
{"formula": "Ti2O3", "space_group": "Cm", "property": "relaxed structure and formation energy", "method": {"name": "r²SCAN+U (U = 1.4 eV on Ti)", "program": "dft", "known_error": "On oxides and halides with a U in our tests, it missed measured formation enthalpies by 0.03 eV per atom and volumes by 1% on average. Its competing phases and elements may have used any of our builds. Put on one zero, their energies agreed within 0.13 meV per atom in nine of ten, but about one magnetic run in fifty ended in another state."}, "notes": ["A learned potential took the relaxation's first steps, and DFT finished it. No distortion of lower symmetry was looked for, except any that an order of spins or orbitals brings, so the crystal may be unstable against one.", "The hull is built from a list of measured and predicted phases of these elements, in the same method. Most of those were relaxed by a learned potential and then loosely by DFT, which in a few left the potential's cell as it was.", "The energies of the metals with a U, and of O₂, F₂ and Cl₂, each have a shift that is fitted to measured formation enthalpies.", "A label such as Ti1 counts that element's sites, in the structure's order.", "The formation energy is relative to Ti's fitted energy and O₂'s fitted energy.", "Its gap is called direct or indirect in the zone of the magnetic cell, which is twice as large as the crystal's primitive cell and folds its bands.", "In our tests on six oxides and oxyhalides of Ti or V with one d electron, the gap in r²SCAN with a U was 0.1 to 0.7 eV too narrow in three, but about 0.8 too wide in the three whose measured gaps are only 0.1 to 0.2 eV.", "r²SCAN+U can choose the wrong magnetic order, or give one to a crystal that really has none.", "A U can give moments to a compound with one d electron that really has none, as it does the metal SrVO₃, and VO₂, whose ions really pair."], "caution": "Some of these results are doubtful; see the notes after them.", "values": {"formation_energy_eV_per_atom": -3.112, "energy_above_hull_meV_per_atom": 34, "band_gap_eV": 0.96, "gap_is_direct": false, "least_direct_gap_eV": 1.03, "density_g_per_cm3": 4.32, "volume_Å3_per_atom": 11.04, "magnetic_order": "antiferromagnetic", "kind_of_order_is_decided_in_this_method": true, "net_moment_μB_per_formula_unit": 0.0, "dimensions_of_bonding": 3, "is_polar": true, "nearest_neighbours_Å": {"Ti–O": 1.89}, "neighbours": {"Ti1, Ti2 and Ti3": "6 O at 1.89 to 2.28 Å [TiO₆ octahedron, uneven bonds, angles 76 to 114°]", "Ti4": "6 O at 1.95 to 2.12 Å [TiO₆ octahedron, angles 80 to 114°]", "O1 and O2": "4 Ti at 1.92 to 2.12 Å", "O3 and O6": "3 Ti at 1.89 to 2.02 Å", "O4": "5 Ti (2 at 2.08, 1 at 2.10 and 2 at 2.24 Å)", "O5": "5 Ti (1 at 1.95, 2 at 2.22 and 2 at 2.28 Å)"}, "shortest_distances_of_other_pairs_Å": {"Ti–Ti": 2.89}, "lowest_mixture_of_other_formulas": [{"formula": "Ti3O5", "space_group": "Cmc2_1", "share_of_atoms": 0.64, "formation_energy_eV_per_atom": -3.22, "structure_is_from": "our own calculations"}, {"formula": "Ti4O5", "space_group": "I4/m", "share_of_atoms": 0.36, "formation_energy_eV_per_atom": -2.902, "structure_is_from": "the Materials Project"}], "energy_above_that_mixture_meV_per_atom": -6}, "measured": ["Measured on Ti2O3 (α, R-3c): band gap 0.1 eV (approximate value).", "Measured on Ti2O3 (corundum, R-3c): band gap 0.1 eV (approximate, low-temperature insulating phase).", "Measured on Ti2O3 (corundum, R-3c): band gap 0.2 eV (approximate, semiconducting phase below 390 K).", "Measured on Ti2O3 (hexagonal, R-3c): density 4.6 g/cm³ (theoretical density).", "Measured on Ti2O3 (R-3c): density 4.56 g/cm³.", "Measured on Ti2O3 (trigonal, R-3c): formation enthalpy -1521 kJ/mol, or -3.153 eV/atom (298 K).", "Measured on Ti2O3 (β, R-3c): formation enthalpy -1520.9 kJ/mol, or -3.1526 eV/atom (298 K).", "Measured on Ti2O3 (trigonal, R-3c): formation enthalpy -1521 kJ/mol (298 K).", "Measured on Ti2O3 (R-3c): volume 10.53 Å³/atom (diffraction)."], "structure": {"cell": {"a": 13.804, "b": 3.092, "c": 5.19, "beta": 94.69}, "sites": [["Ti", "2a", 0, 0, 0], ["Ti", "2a", 0.1583, 0, 0.4226], ["Ti", "2a", 0.3681, 0, 0.4706], ["Ti", "2a", 0.7082, 0, 0.9319], ["O", "2a", 0.1176, 0, 0.7681], ["O", "2a", 0.2599, 0, 0.1667], ["O", "2a", 0.4338, 0, 0.806], ["O", "2a", 0.5992, 0, 0.1915], ["O", "2a", 0.7595, 0, 0.5928], ["O", "2a", 0.9352, 0, 0.3081]], "relaxed_in": "r²SCAN+U (U = 1.4 eV on Ti)", "before_relaxation": {"source": "a calculated one from the Open Quantum Materials Database", "space_group": "Cm", "cell": {"a": 14.185, "b": 2.941, "c": 4.994, "beta": 97.54}, "sites": [["Ti", "2a", 0, 0, 0], ["Ti", "2a", 0.1654, 0, 0.4207], ["Ti", "2a", 0.3569, 0, 0.4496], ["Ti", "2a", 0.6838, 0, 0.8989], ["O", "2a", 0.0924, 0, 0.7336], ["O", "2a", 0.2538, 0, 0.1147], ["O", "2a", 0.4273, 0, 0.8036], ["O", "2a", 0.5881, 0, 0.2022], ["O", "2a", 0.7635, 0, 0.5795], ["O", "2a", 0.9242, 0, 0.2987]]}}, "notes_on_the_results": {"notes": ["Through its 6 O, each Ti shares a face with 0 to 1 Ti, edges with 2 to 8 Ti, and corners with 4 to 10 Ti (Ti–O–Ti 123 to 164°).", "The crystal lies 34 meV per atom above another structure of this formula, one from OQMD in space group Immm. That structure has a formation energy of −3.146 eV per atom and 11.3 Å³ per atom, and is listed with 5 atoms in its primitive cell. On its own mesh of k-points, that structure's gap is 0.8 eV in r²SCAN+U (a full calculation may find another magnetic order, and a gap that differs by about 1 eV).", "The Ti₃O₅ in the mixture lies 24 meV per atom below a measured form, which is in space group C2/m (COD 2310725).", "Another structure of this formula, one from the Materials Project in space group C2/c, lies 23 meV per atom below the crystal.", "Occupations of the d shells' natural orbitals, out of 1 for each spin, with U = 1.4 eV on Ti: Ti1, majority 0.94, 0.24, 0.18, 0.14, 0.11 and minority 0.22, 0.19, 0.12, 0.10, 0.09; Ti2, majority 0.95, 0.25, 0.18, 0.14, 0.12 and minority 0.22, 0.18, 0.13, 0.11, 0.10; Ti3, majority 0.94, 0.25, 0.18, 0.13, 0.11 and minority 0.22, 0.18, 0.12, 0.10, 0.08; Ti4, majority 0.97, 0.24, 0.20, 0.12, 0.11 and minority 0.21, 0.19, 0.11 × 2, 0.07.", "The electrons with a U may settle in several states, and this is the lowest that a search found in this cell."]}, "run_times": {"relaxation_and_ground_state": ["The learned potential PET-MAD, first guess at the structure, which DFT may not use (10 atoms): 16 s on 4 vCPUs (AMD EPYC).", "r²SCAN+U single point, 23 runs: from 9 s (10 atoms, 135 k-points, light settings) to 44 s (10 atoms, 135 k-points, spin-polarised, light settings) on 4 vCPUs (AMD EPYC), summing to 9.2 min.", "r²SCAN+U single point, 31 runs (spin-polarised): from 9 s (20 atoms, 64 k-points, light settings) to 78 s (20 atoms, 168 k-points) on 16 vCPUs (AMD EPYC), summing to 11 min.", "r²SCAN+U search for the lowest filling of the orbitals, 2 runs (spin-polarised, light settings): 45 s (20 atoms, 12 k-points) and 84 s (10 atoms, 25 k-points) on 4 vCPUs (AMD EPYC).", "r²SCAN+U single point (10 atoms, 96 k-points, spin-polarised): 50 s on 4 vCPUs (AMD EPYC).", "r²SCAN+U relaxation, 6 runs (spin-polarised): from 45 s (10 atoms, 392 k-points, 9 steps) to 89 s (20 atoms, 100 k-points, 7 steps) on 16 vCPUs (AMD EPYC), summing to 7.3 min.", "r²SCAN+U single point with band energies, 3 runs (20 atoms, 168 k-points, spin-polarised): from 26 s (bands at 15 k-points) to 71 s (bands at 331 k-points) on 16 vCPUs (AMD EPYC), summing to 2.2 min.", "Together these used 6.4 vCPU-hours."]}}